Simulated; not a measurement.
{"formula": "MgIr6Al5", "space_group": "Immm", "property": "Mössbauer parameters", "of": {"nucleus": "193Ir"}, "method": {"name": "r²SCAN", "program": "dft", "known_error": "These runs use's own PAW data, which differ from the ground state's."}, "notes": ["Spin–orbit coupling is left out, which can move the gradients at and beside Ir. In our tests it moved some heavy elements' by next to nothing, and Bi's in Bi₂Se₃ by over half."], "caution": "Some of these results are doubtful; see the notes after them.", "structure": {"cell": {"a": 4.247, "b": 6.004, "c": 12.734}, "sites": [["Mg", "2a", 0, 0, 0], ["Ir", "4h", 0, 0.2431, 0.5], ["Ir", "8l", 0, 0.2535, 0.1693], ["Al", "2d", 0.5, 0, 0.5], ["Al", "4i", 0, 0, 0.3329], ["Al", "4j", 0.5, 0, 0.1641]], "relaxed_in": "r²SCAN", "starting_structure": "a calculated one from the Alexandria database"}, "values": {"sites": {"Ir1": {"isomer_shift_mm_per_s": -0.41, "quadrupole_splitting_mm_per_s": -0.42, "Vzz_1e21_V_per_m2": -2.72, "asymmetry": 0.13, "Vzz_axis": "along b"}, "Ir2": {"isomer_shift_mm_per_s": -0.45, "quadrupole_splitting_mm_per_s": 0.17, "Vzz_1e21_V_per_m2": 1.08, "asymmetry": 0.05, "Vzz_axis": "along b"}}, "mean_isomer_shift_mm_per_s": -0.43}, "ground_state": {"method": "r²SCAN", "program": "dft", "energy_above_hull_meV_per_atom": 0, "magnetic_order": "none"}, "notes_on_the_results": {"notes": ["The parameters are for atoms at rest. Velocities are for the γ ray of 73 keV. The splitting has the sign of eQVzz, for the ground level's tabulated quadrupole moment Q of +751 mb (Stone, IAEA, INDC(NDS)-0833, 2021). A site's number counts its element's sites in the structure's order.", "At Ir1, a coarser mesh of k-points changes the quadrupole splitting by 0.02 mm/s.", "At Ir2, a coarser mesh of k-points changes the quadrupole splitting by 0.04 mm/s.", "By Löwdin's projections in the DFT code, Ir1's d orbitals hold 8.28 electrons, and dxy + dx²−y² − (dxz + dyz)/2 − dz² is 0.00, with z along the axis of Vzz; Ir2's d orbitals hold 8.23 electrons, and dxy + dx²−y² − (dxz + dyz)/2 − dz² is +0.01, with z along the axis of Vzz. These counts move charge from anions to cations, so they compare only between sites with like neighbours, and to about 0.03 electron. A positive imbalance makes Vzz more positive, but uneven p orbitals, which aren't counted, often outweigh it.", "The isomer shift is against Ir metal, from the density at the nucleus by a straight line that is fitted to the measured shifts of 7 sites. So few sites make the known error itself unsure, and five of them are complex ions, which we calculated in salts of our own choice."]}, "run_times": {"this_property": ["r²SCAN single point with electric field gradients (12 atoms, 1,125 k-points): 58 s on 4 vCPUs (Intel Xeon).", "r²SCAN single point with electric field gradients on a coarser k-mesh as a check (12 atoms, 540 k-points): 30 s on 4 vCPUs (Intel Xeon).", "r²SCAN single point (12 atoms, 540 k-points): 30 s on 4 vCPUs (AMD EPYC).", "Together these used 7.9 vCPU-minutes."]}}